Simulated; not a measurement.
{"formula": "FrCoAmS3", "space_group": "Cmcm", "property": "relaxed structure and formation energy", "method": {"name": "r²SCAN+rVV10", "program": "dft", "known_error": "On compounds of Pa to Cm in our tests, with or without rVV10, it missed over 50 measured formation enthalpies by 0.07 to 0.08 eV per atom and 147 volumes by 2.2% on average."}, "notes": ["DFT took every step of the relaxation. No distortion of lower symmetry was looked for, except any that an order of spins or orbitals brings, so the crystal may be unstable against one.", "The values with spin–orbit coupling rest on a further run, with no atom moved and the spins started along c. All the others leave it out. With Pa to Cm we haven't tested the coupling's effect on the formation energy against measurement, and it can differ much between functionals and between programs.", "The hull is built from a list of measured and predicted phases of these elements, in the same method. Most of those were relaxed by a learned potential and then loosely by DFT, which in a few left the potential's cell as it was.", "The density takes Am's mass number as 243.", "The states at the Fermi level are averaged over about 0.1 eV.", "A label such as S1 counts that element's sites, in the structure's order.", "Our list of phases has no other structure of this formula, so none was compared.", "Nearly all the compounds of Am and Fr from which the hull is built are copies of like elements' compounds, so a missing competing phase is likelier than usual.", "A partly filled 5f shell has several states in r²SCAN, and a calculation can end in one that is up to 0.1 eV per atom above the lowest, with another gap and another ranking of the magnetic orders. In our tests, r²SCAN's volumes for metals with moments on americium ran from 4 to 15% too large. In our tests against measurement, r²SCAN bound trivalent americium too weakly, by about 0.8 eV for each Am atom, and tetravalent by 0.4. So it can make americium divalent where it really isn't.", "The moments on americium are the spins alone, without the orbital moment. In trivalent americium, the usual kind, the orbital moment cancels the spin, so americium may really have no moment.", "Francium and americium have no stable isotopes, so this crystal is radioactive.", "DFT can miss strong correlation in the 5f bands of americium, so the real states at the Fermi level may be quite different.", "Without a U, r²SCAN+rVV10 can turn an insulating sulfide or selenide with moments into a metal, as r²SCAN did GaV₄S₈ in our tests, though most such metals had no gap in HSE06 either.", "r²SCAN+rVV10 can give a metal moments that are too large, or that the real one lacks, and can choose the wrong order."], "caution": "Some of these results are doubtful; see the notes after them.", "values": {"formation_energy_eV_per_atom": -1.414, "energy_above_hull_meV_per_atom": 0, "band_gap_eV": 0.0, "states_at_fermi_level_per_eV_per_atom": 0.4, "unenhanced_sommerfeld_coefficient_mJ_per_K2_per_mol_of_atoms": 0.94, "density_g_per_cm3": 6.29, "volume_Å3_per_atom": 27.32, "magnetic_order": "antiferromagnetic", "kind_of_order_is_decided_in_this_method": false, "net_moment_μB_per_formula_unit": 0.0, "formation_energy_with_spin_orbit_eV_per_atom": -1.441, "band_gap_with_spin_orbit_eV": 0.0, "states_at_fermi_level_with_spin_orbit_per_eV_per_atom": 0.49, "dimensions_of_bonding": 3, "is_polar": false, "nearest_neighbours_Å": {"Co–S": 2.27, "Am–S": 2.74, "Fr–S": 3.54}, "neighbours": {"Fr": "8 S (2 at 3.54, 4 at 3.65 and 2 at 3.86 Å)", "Co": "4 S (2 at 2.27 and 2 at 2.38 Å) [CoS₄ tetrahedron, angles 106 to 118°]", "Am": "6 S at 2.74 Å [AmS₆ octahedron, angles 85 to 95°]", "S1": "2 Co at 2.38 Å (114° apart), 2 Am at 2.74 Å and 2 Fr at 3.54 Å", "S2": "1 Co at 2.27 Å, 2 Am at 2.74 Å and 3 Fr (2 at 3.65 and 1 at 3.86 Å)"}, "shortest_distances_of_other_pairs_Å": {"Co–Am": 3.36}, "lowest_mixture_of_other_formulas": [{"formula": "Fr2Co3S4", "space_group": "Ibam", "share_of_atoms": 0.375, "formation_energy_eV_per_atom": -0.824, "structure_is_by_analogy": true}, {"formula": "FrAmS2", "space_group": "P6_3/mmc", "share_of_atoms": 0.333, "formation_energy_eV_per_atom": -1.836, "structure_is_by_analogy": true}, {"formula": "Am3S4", "space_group": "I-43d", "share_of_atoms": 0.194, "formation_energy_eV_per_atom": -2.194, "structure_is_by_analogy": true}, {"formula": "Co3S4", "space_group": "Fd-3m", "share_of_atoms": 0.097, "formation_energy_eV_per_atom": -0.559, "structure_is_from": "the Materials Project"}], "energy_above_that_mixture_meV_per_atom": -12}, "structure": {"cell": {"a": 4.004, "b": 15.474, "c": 10.582}, "sites": [["Fr", "4c", 0, 0.2641, 0.25], ["Co", "4c", 0, 0.5363, 0.25], ["Am", "4a", 0, 0, 0], ["S", "4c", 0, 0.9528, 0.25], ["S", "8f", 0, 0.3877, 0.5666]], "relaxed_in": "r²SCAN+rVV10", "before_relaxation": {"source": "a guess, made by putting other elements into another crystal's structure, with its cell estimated from like compounds, by learned potentials and a fit to DFT's volumes", "space_group": "Cmcm", "cell": {"a": 4.018, "b": 15.536, "c": 10.845}, "sites": [["Fr", "4c", 0, 0.2607, 0.25], ["Co", "4c", 0, 0.5329, 0.25], ["Am", "4a", 0, 0, 0], ["S", "4c", 0, 0.9504, 0.25], ["S", "8f", 0, 0.3877, 0.5782]]}}, "notes_on_the_results": {"notes": ["Through its 4 S, Co shares edges with 4 Am, and corners with 2 Co (Co–S–Co 114°). Through its 6 S, Am shares edges with 4 Co and 2 Am, and corners with 2 Am (Am–S–Am 149°). That count leaves out Fr.", "The formation energy is relative to bcc Fr (a calculated form, as the solid has never been made), ferromagnetic fcc Co (lower in r²SCAN+rVV10 than its usual form), double hcp Am (antiferromagnetic in r²SCAN+rVV10, unlike the real metal) and orthorhombic S₈.", "The relaxed crystal is itself among the listed phases, one built by analogy with a form of CsYbCoS₃.", "The magnetic order is undecided, since the lowest states are too close to rank with confidence."]}, "run_times": {"relaxation_and_ground_state": ["r²SCAN+rVV10 single point (12 atoms, 48 k-points, spin-polarised): 4.0 min on 4 vCPUs (Intel Xeon).", "r²SCAN+rVV10 single point, 15 runs (spin-polarised): from 35 s (12 atoms, 144 k-points, light settings) to 4.2 min (24 atoms, 144 k-points) on 16 vCPUs (Intel Xeon), summing to 26 min.", "r²SCAN+rVV10 relaxation, 3 runs (spin-polarised): from 3.5 min (12 atoms, 120 k-points, 6 steps) to 6.2 min (24 atoms, 60 k-points, 6 steps) on 16 vCPUs (Intel Xeon), summing to 14 min.", "r²SCAN+rVV10 single point with band energies (24 atoms, 144 k-points, bands at 99 k-points, spin-polarised): 4.4 min on 16 vCPUs (Intel Xeon).", "r²SCAN+rVV10 single point with density of states (24 atoms, 32 k-points, 256-point k-mesh for the density of states, spin-polarised): 2.0 min on 16 vCPUs (Intel Xeon).", "r²SCAN+rVV10+SOC single point with density of states (24 atoms, 32 k-points, 256-point k-mesh for the density of states): 37 min on 16 vCPUs (Intel Xeon).", "Together these used 23 vCPU-hours."]}}